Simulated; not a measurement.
{"series": "Core levels after a step on α-cristobalite SiO₂(101) with 4.9 single silanols per nm²: first SiMe₂(NMe₂)₂ binds at O–H and loses NMe₂ as HNMe₂; and in this step HY replaces the grafted group's NMe₂ with Y, releasing HNMe₂", "what_changes": "the molecule HY", "about": "These values are gathered from the members' own records, and the series may have further members that aren't given here. A pair of members is compared in the methods that have both. The methods disagree on it if two put it in opposite orders, each by more than any stated margin, and it's otherwise too close to tell if one is within that margin. Signs are counted likewise. A percentage is null where the mean size is within the margin. Agreement between methods doesn't show that they're right.", "quantities": [{"quantity": "Si 2p3/2 binding energy from the clean face's vacuum level, in eV", "methods_and_checks": ["Plane-wave PAW DFT in VASP 6.6.1, as the difference of total energies with and without a core hole, corrected on a surface for the hole's periodic images. Each functional takes the same structure, which r²SCAN+rVV10 in our DFT code relaxed, mostly from a learned potential's proposal. Each element's binding energies are tied to one measured line, so the functionals' agreement on their size shows little, and it's their changes between members that test them. The runs have a frozen core, and on our test molecules r²SCAN's 2p shifts of Al, Si, P and S were on average 6 to 7% larger than all-electron PySCF's, by up to 0.6 eV, and some metals' were off by as large a share or more. A small shift whose initial- and final-state parts nearly cancel can be off by a larger one. A member with unlike atoms of an element gives the sort that its note names. Unless the quantity names an element, that atom can be of another element from one member to the next, as the one that binds comes first. Outside metals each face has its own zero, its vacuum level, so a change of binding energy between faces includes that of their potentials, and spectra wouldn't show it as it stands. Members can differ in their site and coverage, and their own records have the known errors."], "members": [{"member": "HCOOH", "note": "2p3/2 of Si in C3H7O2Si, bonded to O and 2 C, and to O of the surface; its sort is unchecked against measurements", "r²SCAN": 107.89, "HSE06": 107.94, "PBEsol": 107.78}, {"member": "H₂O", "note": "2p3/2 of Si in C2H7OSi, bonded to O and 2 C, and to O of the surface; its sort is unchecked against measurements", "r²SCAN": 107.24, "HSE06": 107.28, "PBEsol": 107.14}, {"member": "H₂O₂", "note": "2p3/2 of Si in C2H7O2Si, bonded to O and 2 C, and to O of the surface; its sort is unchecked against measurements", "r²SCAN": 107.26, "HSE06": 107.31, "PBEsol": 107.16}, {"member": "N₂H₄", "note": "2p3/2 of Si in C2H9N2Si, bonded to N and 2 C, and to O of the surface; its sort is unchecked against measurements", "r²SCAN": 106.95, "HSE06": 106.98, "PBEsol": 106.86}, {"member": "iPrOH", "note": "2p3/2 of Si in C5H13OSi, bonded to O and 2 C, and to O of the surface; its sort is unchecked against measurements", "r²SCAN": 107.56, "HSE06": 107.6, "PBEsol": 107.46}], "agreement": {"margin": 0.1, "all methods": {"on_each_member's_sign": {"agree": 5, "disagree": 0}, "on_each_pair's_order": {"agree": 9, "disagree": 0, "too_close_to_tell": 1}}, "HSE06 against r²SCAN": {"on_each_member's_sign": {"agree": 5, "disagree": 0}, "on_each_pair's_order": {"agree": 9, "disagree": 0, "too_close_to_tell": 1}, "mean_difference": 0.042, "mean_absolute_difference_as_percent_of_the_mean_size": 0.0, "mean_absolute_difference_in_changes_between_members_as_percent_of_their_mean_size": 2.3}, "PBEsol against r²SCAN": {"on_each_member's_sign": {"agree": 5, "disagree": 0}, "on_each_pair's_order": {"agree": 9, "disagree": 0, "too_close_to_tell": 1}, "mean_difference": -0.1, "mean_absolute_difference_as_percent_of_the_mean_size": 0.1, "mean_absolute_difference_in_changes_between_members_as_percent_of_their_mean_size": 1.8}}}, {"quantity": "O 1s binding energy from the clean face's vacuum level, in eV", "methods_and_checks": ["Plane-wave PAW DFT in VASP 6.6.1, as the difference of total energies with and without a core hole, corrected on a surface for the hole's periodic images. Each functional takes the same structure, which r²SCAN+rVV10 in our DFT code relaxed, mostly from a learned potential's proposal. Each element's binding energies are tied to one measured line, so the functionals' agreement on their size shows little, and it's their changes between members that test them. The runs have a frozen core, and on our test molecules r²SCAN's 2p shifts of Al, Si, P and S were on average 6 to 7% larger than all-electron PySCF's, by up to 0.6 eV, and some metals' were off by as large a share or more. A small shift whose initial- and final-state parts nearly cancel can be off by a larger one. A member with unlike atoms of an element gives the sort that its note names. Unless the quantity names an element, that atom can be of another element from one member to the next, as the one that binds comes first. Outside metals each face has its own zero, its vacuum level, so a change of binding energy between faces includes that of their potentials, and spectra wouldn't show it as it stands. Members can differ in their site and coverage, and their own records have the known errors."], "members": [{"member": "HCOOH", "note": "1s of O in C3H7O2Si, bonded to C and Si; its sort is unchecked against measurements", "r²SCAN": 539.57, "HSE06": 539.54, "PBEsol": 539.56}, {"member": "H₂O", "note": "1s of O in C2H7OSi, bonded to H and Si; its sort is unchecked against measurements", "r²SCAN": 538.06, "HSE06": 538.04, "PBEsol": 538.04}, {"member": "H₂O₂", "note": "1s of O in C2H7O2Si, bonded to H and O; its own record has a doubt; its sort is unchecked against measurements. Its energy was slow to settle, probably as electrons drifted into a level that the hole pulls down, so every functional's value may include some or all of that transfer.", "r²SCAN": 539.28, "HSE06": 539.38, "PBEsol": 539.26}, {"member": "iPrOH", "note": "1s of O in C5H13OSi, bonded to C and Si; its sort is unchecked against measurements", "r²SCAN": 538.1, "HSE06": 538.07, "PBEsol": 538.19}], "agreement": {"margin": 0.1, "all methods": {"on_each_member's_sign": {"agree": 4, "disagree": 0}, "on_each_pair's_order": {"agree": 5, "disagree": 0, "too_close_to_tell": 1}}, "HSE06 against r²SCAN": {"on_each_member's_sign": {"agree": 4, "disagree": 0}, "on_each_pair's_order": {"agree": 5, "disagree": 0, "too_close_to_tell": 1}, "mean_difference": 0.005, "mean_absolute_difference_as_percent_of_the_mean_size": 0.0, "mean_absolute_difference_in_changes_between_members_as_percent_of_their_mean_size": 7.0}, "PBEsol against r²SCAN": {"on_each_member's_sign": {"agree": 4, "disagree": 0}, "on_each_pair's_order": {"agree": 5, "disagree": 0, "too_close_to_tell": 1}, "mean_difference": 0.01, "mean_absolute_difference_as_percent_of_the_mean_size": 0.0, "mean_absolute_difference_in_changes_between_members_as_percent_of_their_mean_size": 6.0}}}, {"quantity": "C 1s binding energy from the clean face's vacuum level, in eV", "methods_and_checks": ["Plane-wave PAW DFT in VASP 6.6.1, as the difference of total energies with and without a core hole, corrected on a surface for the hole's periodic images. Each functional takes the same structure, which r²SCAN+rVV10 in our DFT code relaxed, mostly from a learned potential's proposal. Each element's binding energies are tied to one measured line, so the functionals' agreement on their size shows little, and it's their changes between members that test them. The runs have a frozen core, and on our test molecules r²SCAN's 2p shifts of Al, Si, P and S were on average 6 to 7% larger than all-electron PySCF's, by up to 0.6 eV, and some metals' were off by as large a share or more. A small shift whose initial- and final-state parts nearly cancel can be off by a larger one. A member with unlike atoms of an element gives the sort that its note names. Unless the quantity names an element, that atom can be of another element from one member to the next, as the one that binds comes first. Outside metals each face has its own zero, its vacuum level, so a change of binding energy between faces includes that of their potentials, and spectra wouldn't show it as it stands. Members can differ in their site and coverage, and their own records have the known errors."], "members": [{"member": "HCOOH", "note": "1s of C in C3H7O2Si, bonded to H and 2 O; its own record has a doubt; its sort is unchecked against measurements. Its energy was slow to settle, probably as electrons drifted into a level that the hole pulls down, so every functional's value may include some or all of that transfer.", "HSE06": 295.82, "PBEsol": 295.31}, {"member": "H₂O", "note": "1s of C in C2H7OSi, bonded to 3 H and Si; its sort is unchecked against measurements", "r²SCAN": 289.92, "HSE06": 289.96, "PBEsol": 289.96}, {"member": "H₂O₂", "note": "1s of C in C2H7O2Si, bonded to 3 H and Si; its sort is unchecked against measurements", "r²SCAN": 289.99, "HSE06": 290.02, "PBEsol": 290.04}, {"member": "N₂H₄", "note": "1s of C in C2H9N2Si, bonded to 3 H and Si; its sort is unchecked against measurements", "r²SCAN": 290.07, "HSE06": 290.1, "PBEsol": 290.11}, {"member": "iPrOH", "note": "1s of C in C5H13OSi, bonded to H, O and 2 C; its sort is unchecked against measurements", "r²SCAN": 292.61, "HSE06": 292.68, "PBEsol": 292.61}]}, {"quantity": "shift from the substrate's own line, of a surface atom that the species has changed, in eV", "methods_and_checks": ["Plane-wave PAW DFT in VASP 6.6.1, as the difference of total energies with and without a core hole, corrected on a surface for the hole's periodic images. Each functional takes the same structure, which r²SCAN+rVV10 in our DFT code relaxed, mostly from a learned potential's proposal. Each element's binding energies are tied to one measured line, so the functionals' agreement on their size shows little, and it's their changes between members that test them. The runs have a frozen core, and on our test molecules r²SCAN's 2p shifts of Al, Si, P and S were on average 6 to 7% larger than all-electron PySCF's, by up to 0.6 eV, and some metals' were off by as large a share or more. A small shift whose initial- and final-state parts nearly cancel can be off by a larger one. A member with unlike atoms of an element gives the sort that its note names. Unless the quantity names an element, that atom can be of another element from one member to the next, as the one that binds comes first. Outside metals each face has its own zero, its vacuum level, so a change of binding energy between faces includes that of their potentials, and spectra wouldn't show it as it stands. Members can differ in their site and coverage, and their own records have the known errors."], "members": [{"member": "HCOOH", "note": "1s of surface O bonded to Si, and to Si of the species; its sort is unchecked against measurements", "r²SCAN": 0.04, "HSE06": 0.02, "PBEsol": 0.07}, {"member": "H₂O", "note": "1s of surface O bonded to Si, and to Si of the species; its sort is unchecked against measurements", "r²SCAN": -0.35, "HSE06": -0.38, "PBEsol": -0.32}, {"member": "H₂O₂", "note": "1s of surface O bonded to Si, and to Si of the species; its sort is unchecked against measurements", "r²SCAN": -0.25, "HSE06": -0.27, "PBEsol": -0.23}, {"member": "N₂H₄", "note": "1s of surface O bonded to Si, and to Si of the species; its sort is unchecked against measurements", "r²SCAN": -0.43, "HSE06": -0.45, "PBEsol": -0.4}, {"member": "iPrOH", "note": "1s of surface O bonded to Si, and to Si of the species; its sort is unchecked against measurements", "r²SCAN": -0.1, "HSE06": -0.13, "PBEsol": -0.06}], "agreement": {"margin": 0.1, "all methods": {"on_each_member's_sign": {"agree": 3, "disagree": 0, "too_close_to_tell": 2}, "on_each_pair's_order": {"agree": 8, "disagree": 0, "too_close_to_tell": 2}}, "HSE06 against r²SCAN": {"on_each_member's_sign": {"agree": 3, "disagree": 0, "too_close_to_tell": 2}, "on_each_pair's_order": {"agree": 8, "disagree": 0, "too_close_to_tell": 2}, "mean_difference": -0.024, "mean_absolute_difference_as_percent_of_the_mean_size": 10.3, "mean_absolute_difference_in_changes_between_members_as_percent_of_their_mean_size": 2.5}, "PBEsol against r²SCAN": {"on_each_member's_sign": {"agree": 3, "disagree": 0, "too_close_to_tell": 2}, "on_each_pair's_order": {"agree": 8, "disagree": 0, "too_close_to_tell": 2}, "mean_difference": 0.03, "mean_absolute_difference_as_percent_of_the_mean_size": 12.8, "mean_absolute_difference_in_changes_between_members_as_percent_of_their_mean_size": 3.4}}}]}